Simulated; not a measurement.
{"formula": "WNiRhIr", "space_group": "I-4m2", "property": "orbital make-up of the electronic states", "method": {"name": "r²SCAN, with Löwdin's projections of the states", "program": "our DFT code", "known_error": "In our tests on 61 crystals, our DFT code and VASP agreed within 0.05 eV on a centre and 1 point on a share nine times in ten, but another choice of orbitals often changes a share by 10 to 60% of itself, and typically moves a centre by 0.1 eV, or by 0.3 for an early metal's d and 0.7 for a metal's p."}, "notes": ["Our DFT code projects the states on free atoms' orbitals, made orthogonal by Löwdin's method, and our own script averages over energy, so counts and shares are approximate.", "A shell's centre is the mean energy of the middle 80% of its filled states, over all its element's atoms, and its marks are the means around their 10% and 90% points. Its count includes its share of the bonds, so a formally empty shell has one too.", "Energies are from the Fermi level, and states are counted down to −12 eV, or −17 for W 5d. A shell may have gaps between its marks, so its centre is a mean and needn't be a level. Weight in a distant band can pull a mark far out, and the centre too.", "Densities of states are of both spins, and are converged to about 5%, except beside narrow peaks and in dips. Those at the Fermi level are averaged over about 0.1 eV, so beside a steep edge they take in its tail.", "The rest of the states lies in shells that aren't named, such as most elements' outer s, or in no orbital, as between the atoms. Most metals' empty p shells aren't projected on, so their neighbours' counts and shares take in part of that weight.", "These states are calculated without spin–orbit coupling, which would split Ir 5d and W 5d."], "structure": {"cell": {"a": 3.84, "c": 7.348}, "sites": [["W", "2a", 0, 0, 0], ["Ni", "2b", 0, 0, 0.5], ["Rh", "2c", 0, 0.5, 0.25], ["Ir", "2d", 0, 0.5, 0.75]], "relaxed_in": "r²SCAN", "starting_structure": "a calculated one from the Alexandria database"}, "values": {"filled_shells": {"W 5d": {"electrons_per_atom": 4.8, "centre_eV": -3.52, "lower_mark_eV": -6.0, "upper_mark_eV": -0.9}, "Ni 3d": {"electrons_per_atom": 8.8, "centre_eV": -1.83, "lower_mark_eV": -4.0, "upper_mark_eV": -0.5}, "Rh 4d": {"electrons_per_atom": 8.2, "centre_eV": -3.28, "lower_mark_eV": -5.7, "upper_mark_eV": -0.9}, "Ir 5d": {"electrons_per_atom": 7.9, "centre_eV": -3.6, "lower_mark_eV": -5.8, "upper_mark_eV": -0.9}}, "states_at_the_fermi_level_per_eV_per_atom": 0.83, "mean_states_per_eV_per_atom_in_ranges_from_the_fermi_level": {"−1.5 to 0 eV": 1.32, "−0.3 to 0 eV": 1.1, "0 to 0.3 eV": 0.63, "0 to 1.5 eV": 0.59}, "shares_at_the_fermi_level_percent": {"Ni 3d": 36, "Rh 4d": 21, "Ir 5d": 19, "W 5d": 14, "the rest": 11}, "states_at_the_fermi_level_per_eV_per_atom_of_its_element": {"W 5d": 0.46, "Ni 3d": 1.2, "Rh 4d": 0.68, "Ir 5d": 0.63}}, "ground_state": {"method": "r²SCAN", "program": "our DFT code", "energy_above_hull_meV_per_atom": 41, "magnetic_order": "none"}, "notes_on_the_results": {"notes": ["Within 1.5 eV of the Fermi level the density of states, per eV and atom and averaged over about 0.1 eV, is highest (1.88) at −1.30 eV. Within 1.5 eV of the Fermi level it is lowest (0.46) at +0.40 eV."]}, "run_times": {"this_property": ["Our DFT code, r²SCAN single point with density of states (4 atoms, 10×10×10 k-mesh, 19×19×19 k-mesh for the density of states): 37 s on 4 vCPUs (AMD EPYC)."]}}